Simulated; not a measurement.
{"formula": "RbNa2Bi", "space_group": "Pmmn", "property": "relaxed structure and formation energy", "method": {"name": "r²SCAN+rVV10", "program": "dft"}, "notes": ["The hull is built from a list of measured and predicted phases of these elements, in the same method. Most of those were relaxed by a learned potential and then loosely by DFT, which in a few left the potential's cell as it was.", "Without spin–orbit coupling, which lowers free atoms of Tl, Pb, Bi and Po, the cohesive energy is too high.", "The formation energy is relative to bcc Rb, bcc Na and rhombohedral Bi.", "Without spin–orbit coupling, the gap in r²SCAN+rVV10 of a compound of Pb, Bi or Po can be far wider than the real one, as it is in PbTe and Bi₂Te₃.", "With spin–orbit coupling a gap in r²SCAN+rVV10 is usually too narrow, so it needn't be nearer the real one than the gap without."], "caution": "Some of these results are doubtful; see the notes after them.", "structure": {"origin_choice": 2, "cell": {"a": 5.465, "b": 7.406, "c": 7.349}, "sites": [["Rb", "2a", 0.25, 0.25, 0.0915], ["Na", "4e", 0.25, 0.0297, 0.6184], ["Bi", "2b", 0.25, 0.75, 0.2844]], "relaxed_in": "r²SCAN+rVV10", "before_relaxation": {"source": "a calculated one from the Alexandria database", "space_group": "Pmmn", "origin_choice": 2, "cell": {"a": 5.525, "b": 7.34, "c": 7.835}, "sites": [["Rb", "2a", 0.25, 0.25, 0.078], ["Na", "4e", 0.25, 0.0259, 0.6113], ["Bi", "2b", 0.25, 0.75, 0.2835]]}}, "values": {"formation_energy_eV_per_atom": -0.49, "energy_above_hull_meV_per_atom": 15, "cohesive_energy_eV_per_atom": 1.9, "band_gap_eV": 0.27, "gap_is_direct": true, "least_direct_gap_eV": 0.27, "density_g_per_cm3": 3.8, "volume_Å3_per_atom": 37.18, "magnetic_order": "none", "formation_energy_with_spin_orbit_eV_per_atom": -0.482, "band_gap_with_spin_orbit_eV": 0.0, "states_at_fermi_level_with_spin_orbit_per_eV_per_atom": null, "dimensions_of_bonding": 3, "is_polar": false, "nearest_neighbours_Å": {"Na–Bi": 3.21, "Rb–Na": 3.84}, "neighbours": {"Rb": "8 Na (2 at 3.84, 4 at 4.04 and 2 at 4.20 Å) and 4 Bi (2 at 3.89 and 2 at 3.96 Å)", "Na": "3 Bi (1 at 3.21 and 2 at 3.26 Å), 4 Na (1 at 3.26, 2 at 3.27 and 1 at 4.14 Å) and 4 Rb (1 at 3.84, 2 at 4.04 and 1 at 4.20 Å)", "Bi": "6 Na (2 at 3.21 and 4 at 3.26 Å) and 4 Rb (2 at 3.89 and 2 at 3.96 Å)"}, "lowest_mixture_of_other_formulas": [{"formula": "Na3Bi", "space_group": "P6_3/mmc", "share_of_atoms": 0.5, "formation_energy_eV_per_atom": -0.495, "structure_is_from": "the Materials Project"}, {"formula": "Rb2NaBi", "space_group": "P6_3/mmc", "share_of_atoms": 0.5, "formation_energy_eV_per_atom": -0.506, "structure_is_from": "OQMD"}], "energy_above_that_mixture_meV_per_atom": 10}, "notes_on_the_results": {"notes": ["DFT reaches this structure both by itself and after a learned potential has taken the relaxation's first steps. No distortion of lower symmetry was looked for, except any that an order of spins or orbitals brings, so the crystal may be unstable against one.", "The values with spin–orbit coupling rest on a further run, with no atom moved. All the others leave it out. Its states at the Fermi level have no value with spin–orbit coupling, since the mesh of k-points doesn't resolve so few.", "With a gap as narrow as this crystal's, r²SCAN+rVV10 can put the wrong valley lowest, as it does in Ge.", "The crystal lies 15 meV per atom above another structure of this formula, one from the Materials Project in space group Fm-3m. That structure has a formation energy of −0.506 eV per atom and 31.7 Å³ per atom, and is listed with 4 atoms in its primitive cell. On its own mesh of k-points, that structure's gap is 0.5 eV in r²SCAN+rVV10 (a full calculation, which looks between those k-points, may find it up to 1 eV narrower, or closed).", "No moments survive from a start with parallel spins.", "The band gap is direct, at Γ.", "With spin–orbit coupling any gap is at most 0.05 eV."], "on_the_method": {"known_error": "On compounds with a large volume per atom in our tests, it missed measured formation enthalpies by 0.06 eV per atom and volumes by 1.7% on average. Its competing phases and elements may have used any of our builds. Put on one zero, their energies agreed within 0.13 meV per atom in nine of ten, but about one magnetic run in fifty ended in another state."}}, "run_times": {"relaxation_and_ground_state": ["The learned potential PET-MAD, first guess at the structure, which DFT may not use (8 atoms): 20 s on 4 vCPUs (Intel Xeon).", "r²SCAN+rVV10 single point, 5 runs (8 atoms): from 5 s (48 k-points) to 25 s (36 k-points, spin-polarised) on 4 vCPUs, summing to 67 s.", "r²SCAN+rVV10 relaxation, 4 runs (8 atoms): from 5 s (36 k-points, 2 steps) to 12 s (72 k-points, 8 steps) on 4 vCPUs (AMD EPYC 9R45), summing to 37 s.", "r²SCAN+rVV10 single point with band energies, 3 runs (8 atoms, 72 k-points): from 7 s (bands at 4 k-points) to 30 s (bands at 102 k-points) on 4 vCPUs, summing to 49 s.", "r²SCAN+rVV10+SOC single point with band energies, 2 runs (8 atoms, 48 k-points): 14 s (with a search for the band edges over many further k-points) and 22 s (bands at 13 k-points) on 4 vCPUs (Intel Xeon).", "r²SCAN+rVV10+SOC single point with density of states (8 atoms, 64 k-points, 512-point k-mesh for the density of states): 9.8 min on 4 vCPUs (Intel Xeon Platinum 8124M).", "Together these used 53 vCPU-minutes."]}}